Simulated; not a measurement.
{"formula": "VFeRhGa", "space_group": "F-43m", "property": "plasma frequency and Fermi velocity", "method": {"name": "r²SCAN", "program": "The DFT code and BoltzTraP2 26.3.1", "known_error": "In our tests on 28 metals, its plasma frequencies missed the measured ones by 13% in the median and were mostly too high, most of all in the magnets Fe and FeSn, at 1.7 and 2.6 times the measured."}, "notes": ["BoltzTraP2 interpolated the bands from 468 irreducible k-points. The sums over the Fermi surface are at 300 K, without spin–orbit coupling, averaged over magnetic domains. The plasma frequency is Drude's, unscreened. All electrons are taken to have one mean free path λ, which isn't calculated. Correlations that make electrons heavier are left out.", "These are the figures of the magnetic order that is given, and can change much with that order.", "The remaining notes are on the crystal's structure and ground state.", "r²SCAN puts the magnetic metals Cr, Fe and Co too low in energy beside many of their compounds, so one that has been made can seem unstable, most of all where that element is among its competing phases.", "r²SCAN can give a metal moments that are too large, or that the real one lacks, and can choose the wrong order."], "caution": "The crystal's structure or ground state is in some doubt; see the notes after the results.", "values": {"plasma_frequency_eV": 2.39, "rms_fermi_velocity_1e5_m_per_s": 2.85, "resistivity_times_mean_free_path_1e-16_ohm_m2": 26.8}, "structure": {"cell": {"a": 5.92}, "sites": [["V", "4a", 0, 0, 0], ["Fe", "4c", 0.25, 0.25, 0.25], ["Rh", "4d", 0.75, 0.75, 0.75], ["Ga", "4b", 0.5, 0.5, 0.5]], "relaxed_in": "r²SCAN", "starting_structure": "a calculated one from the Open Quantum Materials Database"}, "ground_state": {"method": "r²SCAN", "program": "dft", "energy_above_hull_meV_per_atom": 51, "magnetic_order": "antiferromagnetic"}, "notes_on_the_results": {"notes": ["On their own k-mesh, these sums have 0.35 states per eV and atom at the Fermi level.", "The remaining notes are on the crystal's structure and ground state.", "In its magnetic order, a distortion strains the crystal by up to 1.5%, which is averaged out in the structure that is given."]}, "run_times": {"this_property": ["r²SCAN single point with band energies, 5 runs (8 atoms, 864 k-points, spin-polarised): from 16 s (bands at 84 k-points) to 31 s (bands at 320 k-points) on 16 vCPUs, summing to 2.2 min.", "BoltzTraP2, band interpolation and Boltzmann transport, 3 runs (8 atoms, 14 bands): from 6 s (84 irreducible k-points) to 7 s (468 irreducible k-points) on 4 vCPUs (AMD EPYC), summing to 19 s.", "Together these used 36 vCPU-minutes."]}}